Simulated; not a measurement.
{"formula": "ZnInGaO4", "space_group": "R3m", "property": "point defect", "of": {"defect": "Si on Zn's site"}, "method": {"name": "r²SCAN supercell at one k-point, searched from several starting structures in PBEsol, corrected for its size, and set against HSE06's band edges, with the energies of the states that are stable or nearly so from a larger supercell of 175 atoms", "program": "VASP 6.6.1, with our DFT code for the band edges and the permittivity, and pydefect 0.10.1 for the correction", "known_error": "This sort of defect wasn't checked systematically, but donors' levels deeper than 0.1 eV were 0.4 eV from measured ones on average, and anion vacancies' 0.6 eV; formation energies were 0.5 eV off for Schottky and Frenkel pairs, nearly all in halides, and a like calculation of neutral oxygen vacancies was 0.8 eV off; those tests had no larger supercell."}, "notes": ["Charges from +2 to 0 were calculated, in a supercell of 63 atoms whose images lie 9.9 Å apart. There, at one mean-value k-point, away from Γ, VASP relaxed eleven defect structures with PBEsol, and then, with r²SCAN, the best at each charge that the defect held. A relaxation stops, often at its first step in the second functional, once it is predicted to gain under 4 meV more in the first or 8 meV in the second, and that gain is counted. One that runs out of steps may have up to 50 meV left. The size correction (after Kumagai and Oba) uses a static permittivity of 9.4 to 13.0 by axis.", "The remaining notes are on the crystal's structure and ground state.", "The gap of an oxide of Zn, Cd, In or tetravalent Sn in r²SCAN is often half the real one."], "caution": "Some of these results are doubtful; see the notes after them.", "values": {"host_band_gap_eV": 3.01, "stable_charges": [2, 1, 0], "further_charges_may_be_stable": true, "transition_levels": [{"charges": "+2/+1", "above_valence_band_eV": 2.9, "below_conduction_band_eV": 0.11, "kind": "shallow donor"}, {"charges": "+1/0", "above_valence_band_eV": 2.98, "below_conduction_band_eV": 0.03, "kind": "shallow donor"}], "formation_energy_with_fermi_level_at_valence_band_top_eV": {"+2": -5.15, "+1": -2.25, "0": 0.73}, "formation_energy_with_fermi_level_in_mid_gap_eV": -2.14, "growth_for_these_energies": {"favours_the_defect": "most", "chemical_potentials_from_elements_at_0_K_eV": {"Si": -3.16, "Zn": -0.21}, "in_equilibrium_with": ["the phases into which the crystal would decompose, in its place", "solid In₂O₃ from the Materials Project", "solid ZnO from the Materials Project", "solid InO from Alexandria", "solid Zn₂SiO₄ from the Materials Project"]}}, "structure": {"cell": {"a": 3.311, "c": 25.764}, "sites": [["Zn", "3a", 0, 0, 0], ["In", "3a", 0, 0, 0.2157], ["Ga", "3a", 0, 0, 0.4316], ["O", "3a", 0, 0, 0.0977], ["O", "3a", 0, 0, 0.3553], ["O", "3a", 0, 0, 0.5074], ["O", "3a", 0, 0, 0.9235]], "relaxed_in": "r²SCAN", "starting_structure": "a calculated one from the Materials Project"}, "ground_state": {"method": "r²SCAN", "program": "our DFT code", "energy_above_hull_meV_per_atom": 22, "magnetic_order": "none"}, "notes_on_the_results": {"notes": ["Aligned by the mean electrostatic potential, HSE06's valence-band top lies 0.96 eV below r²SCAN's, and its conduction-band bottom 0.29 eV above r²SCAN's, whose gap is 1.76 eV with the supercell's settings. Unless it is said below, a deep level stays put while those edges move, so its depth changes by that edge's shift.", "With r²SCAN, VASP also relaxed the states that are stable or nearly so in a larger supercell, of 175 atoms whose images lie 12.8 Å apart, and corrected them likewise. That changed their energies by −0.07 eV at +2. The results include those changes, while the structures and any other state's energy are the first cell's. Counting from the valence-band top, the first cell alone gave (+2/+1) shallow, about 0.11 eV from the conduction-band bottom by a hydrogen-like model; (+1/0) shallow, about 0.029 eV from the conduction-band bottom by a hydrogen-like model.", "The level (+2/+1) is shallow: no deeper state of its electron was found by a search that began in PBEsol, and a hydrogen-like model with a calculated band mass of 0.23 free-electron masses binds it by roughly 0.11 eV. The level (+1/0) is shallow: no deeper state of its electron was found by a search that began in PBEsol, and a hydrogen-like model with a calculated band mass of 0.23 free-electron masses binds it by roughly 0.029 eV.", "At a charge of +2, it has 4 O at 1.68 Å, where Zn had 4 O at 1.99 Å.", "These energies put the crystal 22 meV per atom above its competing phases of other formulas, which is within the functional's error, so it is taken as level with them, which narrows the chemical potentials' range or fixes them.", "No run was made at a negative charge, since the search stops where PBEsol shows no level of the defect's own for more electrons, so such a state isn't ruled out.", "O₂ is taken as no richer than at 1000 K and 1 bar, and all else is at 0 K. With the Fermi level less than 2.57 eV above the valence-band top its energy is below zero, so it would form until it had pushed the Fermi level back.", "Only the nearest neighbours are listed, so longer bonds may be left out. HSE06 often makes so wide a gap too narrow, by a few tenths of an eV or, in the widest, by over 2 eV, so levels may lie further from one edge or both than is given, and one just inside the true gap may be missed. The edges' error also passes into the formation energies of charged states, and of those with a shallow or localised carrier.", "The functionals r²SCAN, HSE06 and DD-RSH-CAM agree that this defect can turn positive (a donor level), and that it is stable at a charge of +2, +1 and 0. A level counts here however deep it is, and needn't dope the crystal. Further charges may be stable in each. Of the levels that can be compared, (+2/+1) differs most: r²SCAN, HSE06 and DD-RSH-CAM make it shallow by the same hydrogen-like model, and differ by 2% of the gap. These results aren't independent: each hybrid starts from r²SCAN's structures and spins and tries no other charge, and r²SCAN takes HSE06's band edges.", "Across a series of dopants on Zn's site in this crystal, r²SCAN, HSE06 and DD-RSH-CAM mostly agree on the trend of the levels that all three give as values. Among 15 dopants, 74 pairs of those levels have the same charges and lie at least 5% of the gap apart in some functional, and all three put 62 of these pairs in the same order. That leaves out any level that one of them doesn't settle, on which they may agree less. On whether a dopant can turn positive, negative, both or neither anywhere in the gap, they agree for 13 of the 15 whose stable charges all three give."]}, "run_times": {"this_property": ["Our DFT code, r²SCAN single point (7 atoms, 121 k-points): 4 s on 4 vCPUs (AMD EPYC).", "Our DFT code, HSE06 single point with band energies (7 atoms, 121 k-points, bands at 3 k-points): 31 s on 16 vCPUs (AMD EPYC).", "Our DFT code, r²SCAN single point with band energies (7 atoms, 432 k-points, bands at 4 k-points): 5 s on 4 vCPUs (AMD EPYC).", "Our DFT code, r²SCAN DFPT Γ-point phonons, permittivity and Born charges with their ground state (7 atoms, 256 k-points, further k-points of its own for the field's response): 15 s on 16 vCPUs (AMD EPYC).", "pydefect, finite-size charge corrections, 7 runs: 2 to 3 s each on 4 vCPUs (Intel Xeon), summing to 15 s.", "Its runs, timed or not, include those on the perfect crystal, and any on an element, but not those behind its hull of competing phases."]}}